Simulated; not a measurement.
{"property": "capture of carriers at a defect's level", "host": "β-Ga₂O₃", "formula": "Ga2O3", "space_group": "C2/m", "defect": "Ca on a site of Ga next to Hf on a site of Ga", "symbol": "Ca_Ga–Hf_Ga", "level": "(+1/0)", "lies_on": "site 2 of Ga's 2 kinds (6 O at a mean 2.00 Å in the crystal) and site 2 of Ga's 2 kinds (6 O at a mean 2.00 Å in the crystal)", "series": ["Capture at the levels of Ca_Ga–Hf_Ga in β-Ga₂O₃", "Capture at the (+1/0) level of Ca_Ga in β-Ga₂O₃, alone and with a neighbouring defect", "Capture at the (+1/0) level of Hf_Ga in β-Ga₂O₃, alone and with a neighbouring defect"], "method": "Every value is calculated by DFT, and not measured, in our plane-wave PAW DFT code. Each is under its method's name: the screened hybrid HSE06; DD-r²SCAN, which is r²SCAN with a share of 1/ε∞ = 0.265 of unscreened exact exchange; the middle-range hybrid HISS; or plain r²SCAN, whose gap is too narrow. The cell has 170 sites, on r²SCAN's lattice, with one mean-value k-point and smooth cutoffs centred on 510 eV (HSE06 and HISS) and 540 eV (DD-r²SCAN and r²SCAN). Each charge's start came from a search of many sites, shapes and spins in r²SCAN and HSE06, on an earlier build. HSE06 relaxed those starts. To find two states that a downhill path joins, one charge's structure is then given the other charge and relaxed. Each method relaxed both states at those spins, and followed each along the line through the minima, with closed shells kept unpolarised. Lower electronic states were searched for at both minima's structures, and not at the other points. The points take a looser SCF tolerance than the default, which moved a test's energy by under 0.2 meV. Where the carrier leaves its orbital on the defect, the difference of the two curves is extended as a straight line. Levels have Kumagai and Oba's correction (Phys. Rev. B 89, 195205), and count from that method's own band edges. The ions beyond the cell are added, as a second vibration that a point charge displaces, to the relaxation energies, Huang–Rhys factors, light, barriers and cross-sections. Cross-sections follow Alkauskas, Yan and Van de Walle (Phys. Rev. B 90, 075202), on each method's anharmonic curves. All take HSE06's electron–phonon coupling with the bands within 26 meV of the edge, uncorrected for the cell's charge, and a point charge's Sommerfeld factor at HSE06's harmonic mean mass. That analysis is by our own code. There is no spin–orbit coupling, dispersion term, vibrational entropy or narrowing of the gap by vibrations.", "lab_check": {"result": "This kind missed most of the marks that were set before it was compared with measurements. Only its levels passed. The figures are HSE06's, mostly for Si, Ge and GaN, and no gate oxide or silicon nitride was checked.", "levels": "Passed in HSE06 and DD-r²SCAN, and missed in the other two. 55 of 57 were found, and missed by 0.13 eV on average (10% of the gap), and by up to 0.67. DD-r²SCAN's missed by 0.13, HISS's by 0.18 and r²SCAN's by 0.28. Differences within a host missed by 0.14 eV, which is 90% of their mean size, though those over 0.2 eV had the right sign in 93% of pairs. The only three in oxides (Ga₂O₃ and ZnO) were all about 0.4 eV too shallow (34 to 71% of their depth). HSE06's gaps of GaN and AlN are 8% too narrow, and the other hybrids' 5 to 16% too wide. Oxides' gaps may be further off.", "relaxation_energies": "Missed. 20 were too large by 0.17 eV on average (53% of the measured mean), as an offset and not a factor, and the other hybrids' were larger still. In GaN about 0.07 eV of that comes from how the measured ones are defined. Changes within a host were good to 28%, and those over 0.1 eV had the right sign in 96% of pairs. Ten phonon energies were 37% too low, largely as they leave out the ions beyond the cell.", "light": "Missed. All 16 energies were too low, by 0.45 eV on average (17%; DD-r²SCAN's missed by 12% and HISS's by 11%) and by up to 1.3 in ZnO, though changes over 0.2 eV within a host all had the right sign. Ten widths in GaN were within 11% on average, but their order was unreliable.", "cross_sections": "Missed badly. 30 of 44 got a value. The 16 that release under three times their relaxation energy were off by a median factor of 10, and by up to 10⁵. The other 14 were off by a median factor of about 6,000, and by up to 10¹⁰ or more, nearly all too low, as were all 7 at attractive centres.", "barriers": "Missed. The cross-sections' own had a value for only 11, which missed by 0.02 eV on average, or as much as their size. Of the 16 classical barriers on the curves, 8 were under 0.1 eV, and the rest were 0.12 to 2.3 eV. So a high barrier or a small cross-section here doesn't show that the real capture is slow."}, "known_error": "A random sample, of 69 levels of 25 defects, was repeated in HSE06 in a cell about twice as large, at one k-point. In gaps over 2 eV the levels moved by 0.3% of the gap on average, the relaxation energies by 1.5% of their mean and the barriers by 5% of theirs. In narrower gaps those were 1.3%, 7% and 27%, the last mostly in a few cases. Cross-sections typically moved under twofold, but at worst by over 10⁵ (in Ge). By the later, fuller set of those repeats, about one in nine distances between the minima, and one in seven Huang–Rhys factors, moved by 10% or more. Searching 26 crossings in all coordinates changed their barriers by about 20% of their mean, and lowered 5 by over 0.1 eV. In a small cell, VASP's HSE06 repeated 172 sums of the two relaxation energies to 0.3% of their mean in the wider gaps, and to 0.5% in the narrower. In one more it ended in another electronic state, and was 55% higher. A barrier that rests on an extended curve is rough. Searching 61 defects again, with three times the random moves, found a lower state at 7 of their 183 stable charges (4%).", "definitions": "Q is the mass-weighted distance along the straight line from the higher charge's minimum (x = 0) to the lower's (x = 1). A charge's relaxation energy is its energy at the other's structure above its own minimum. Its phonon energy is from the cell's curvature along Q about that minimum, and its Huang–Rhys factor counts the phonons in its relaxation. A barrier on the curves is the least classical energy at which the two states meet, with the carrier at its band's edge. Tunnelling or a crossing off the line can make a real activation energy far lower, and a repulsive centre's field adds to it. Marcus's is (released − λ)²/4λ, for the mean relaxation energy λ, where the two are within twofold. A capture is inverted if it releases more than the final charge's relaxation energy. Light's energies are vertical ones, between the level and that band's edge. They're given where they lie in the gap and both charges keep the carrier on the defect, and don't show that it glows. A width is at half height, for a Gaussian. It takes one vibration along the line for all those in the cell, and so is narrower than they would give wherever soft and stiff ones both take part. A cross-section is for direct capture by many phonons alone, into one final structure, and is the coefficient over √(3kT/m), with the density-of-states mass. It leaves out capture through excited or hydrogen-like states, other vibrations, Auger capture and light, so a real one can be far larger. The carrier is taken to be in its band, though many oxides trap holes by themselves. A host's atom between the sites, with an empty site beside it, has sometimes just swung aside by about 1 Å, with its bonds whole. A small v is a vacancy.", "notes_with_values_in_HSE06_unless_they_name_another_method": ["In this host HSE06 traps a hole with no defect, about 0.24 eV from its band's edge. So a defect binds one only by as much as its level is deeper than that.", "Some of these results are doubtful; see the notes after them."], "band_gap_eV": {"HSE06": 4.21, "DD-r²SCAN": 5.54, "HISS": 5.39, "r²SCAN": 3.02}, "level_above_valence_band_eV": {"HSE06": 0.5, "DD-r²SCAN": 1.28, "HISS": 1.11, "r²SCAN": -0.09}, "distance_between_the_minima_u½Å": {"HSE06": 2.86, "DD-r²SCAN": 3.01, "HISS": 3.07, "r²SCAN": 0.88}, "longest_move_of_an_atom_Å": {"HSE06": 0.23, "DD-r²SCAN": 0.25, "HISS": 0.25, "r²SCAN": 0.05}, "part_of_each_relaxation_energy_from_ions_beyond_the_cell_eV": 0.3, "states": [{"charge": 1, "net_spin_μB": 1, "structure_in_HSE06": "One Ca lies on a 6-fold site of Ga, with 6 O at 2.15 to 2.31 Å. One Hf lies on a 6-fold site of Ga, with 6 O at 1.96 to 2.16 Å. Those two atoms are 3.15 Å apart.", "relaxation_is_a_rough_one_from_an_extended_curve_in": "HSE06 and r²SCAN", "relaxation_energy_eV": {"HSE06": 0.94, "DD-r²SCAN": 1.22, "HISS": 1.33, "r²SCAN": 0.37}, "phonon_energy_meV": {"HSE06": 28, "DD-r²SCAN": 30, "HISS": 30, "r²SCAN": 24}, "Huang_Rhys_factor": {"HSE06": 27.0, "DD-r²SCAN": 35.0, "HISS": 38.0, "r²SCAN": 6.6}}, {"charge": 0, "net_spin_μB": 0, "structure_in_HSE06": "One Ca lies on a 6-fold site of Ga, with 6 O at 2.16 to 2.36 Å. One Hf lies on a 6-fold site of Ga, with 6 O at 1.96 to 2.16 Å. Those two atoms are 3.16 Å apart.", "relaxation_energy_eV": {"HSE06": 1.32, "DD-r²SCAN": 1.47, "HISS": 1.53, "r²SCAN": 0.42}, "phonon_energy_meV": {"HSE06": 34, "DD-r²SCAN": 35, "HISS": 35, "r²SCAN": 36}, "Huang_Rhys_factor": {"HSE06": 34.0, "DD-r²SCAN": 37.0, "HISS": 38.0, "r²SCAN": 7.1}}], "electron_capture": {"reaction": "Ca_Ga–Hf_Ga(+1) + e⁻ → Ca_Ga–Hf_Ga(0)", "centre": "attractive", "energy_released_eV": {"HSE06": 3.71, "DD-r²SCAN": 4.27, "HISS": 4.28, "r²SCAN": 3.11}, "barrier_rests_on_an_extended_curve_in": "r²SCAN", "barrier_on_the_curves_eV": {"r²SCAN": "2.2 to over 2.5, by where the extension begins"}, "Marcus's_barrier_eV": {"HSE06": 1.47, "DD-r²SCAN": 1.59, "HISS": 1.43, "r²SCAN": "over 2.5"}, "emitted_light_eV": {"HSE06": 2.39, "DD-r²SCAN": 2.8, "HISS": 2.76, "r²SCAN": 2.69}, "its_width_at_0_K_eV": {"HSE06": 0.57, "DD-r²SCAN": 0.58, "HISS": 0.59, "r²SCAN": 0.41}, "absorbed_light_that_frees_the_carrier_eV": {"DD-r²SCAN": 5.48}, "doubts_on_the_cross_section": "An attractive centre often captures much faster through its hydrogen-like states.", "direct_multiphonon_cross_section_at_300_K_cm²": {"HSE06": "under 1e-24", "DD-r²SCAN": "under 1e-24", "HISS": "under 1e-24"}, "in_HSE06": {"coupling_eV_per_u½Å": 0.0052, "coupling_taken_at": "Ca_Ga–Hf_Ga(+1)", "Sommerfeld_factor_at_300_K": 7.7}}, "hole_capture": {"reaction": "Ca_Ga–Hf_Ga(0) + h⁺ → Ca_Ga–Hf_Ga(+1)", "centre": "neutral", "energy_released_eV": {"HSE06": 0.5, "DD-r²SCAN": 1.28, "HISS": 1.11, "r²SCAN": -0.09}, "barrier_rests_on_an_extended_curve_in": "HSE06, DD-r²SCAN and r²SCAN", "barrier_on_the_curves_eV": {"HSE06": 0.07, "DD-r²SCAN": 0.0, "HISS": 0.01}, "Marcus's_barrier_eV": {"HSE06": 0.09, "DD-r²SCAN": 0.0, "HISS": 0.02, "r²SCAN": 0.15}, "emitted_light_eV": {"DD-r²SCAN": 0.06}, "absorbed_light_that_frees_the_carrier_eV": {"HSE06": 1.82, "DD-r²SCAN": 2.74, "HISS": 2.63, "r²SCAN": 0.33}, "doubts_on_the_cross_section": "A value over 1.1e-14 cm² passes what s-wave scattering allows at 300 K, so it only shows that the capture is very fast.", "direct_multiphonon_cross_section_at_300_K_cm²": {"HSE06": 4.9e-15, "DD-r²SCAN": 5.3e-14, "HISS": 3.5e-14, "r²SCAN": 1.6e-17}, "its_range_among_the_hybrids_in_decades": 1.0, "in_HSE06": {"coupling_eV_per_u½Å": 0.037, "coupling_taken_at": "Ca_Ga–Hf_Ga(+1)", "Sommerfeld_factor_at_300_K": 1.0, "coefficient_at_300_K_cm³_per_s": 2.9e-08, "cross_section_cm²": {"150 K": 3.8e-15, "450 K": 5.9e-15}, "its_activation_energy_near_300_K_eV": 0.01}}, "agreement_between_methods": {"the_level_lies": {"in the gap's lower half": "HSE06, DD-r²SCAN and HISS", "outside the gap": "r²SCAN"}, "the_lower_barrier_on_the_curves_is": {"the hole's": "HSE06, DD-r²SCAN and HISS"}, "the_electron's_capture_is": {"inverted": "HSE06, DD-r²SCAN, HISS and r²SCAN"}, "the_hole's_capture_is": {"not inverted": "HSE06, HISS and r²SCAN", "inverted": "DD-r²SCAN"}, "range_of_λ_among_the_hybrids_as_percent_of_its_mean": 23}, "atoms_in_HSE06": {"orbital_that_takes_the_carrier": "By Löwdin's projections at x = 0.5 and one k-point, which can make like atoms differ, it has 66% on O10 (mostly p) and 10% on O13 (mostly p), and 4% on the half of the atoms that is furthest from the defect.", "bonds_and_near_distances_that_change_most_Å_from_+1_to_0": ["O10–Ga1 2.071 → 1.890", "O10–Ca1 2.291 → 2.167", "Ga1–O15 1.952 → 2.064", "Ga2–O10 1.907 → 1.797", "O12–Ga3 2.103 → 2.035", "Ga2–O14 1.810 → 1.861"], "columns": "atom | place at x = 0, in Å from the defect's middle | move to x = 1, in Å | moments at x = 0 and 1, in μB | Bader charges likewise", "nearest_atoms": ["Ca1 | 0.00 -1.58 -0.01 | 0.01 -0.02 -0.02 | 0.01 0.00 | 1.59 1.58", "Hf1 | 0.00 1.58 0.01 | 0.01 -0.01 0.00 | 0.00 0.00 | 2.76 2.75", "O2 | 0.36 3.19 -1.17 | 0.00 -0.01 0.00 | 0.00 0.00 | -1.35 -1.36", "O3 | -2.01 1.53 -0.34 | 0.00 0.00 0.00 | 0.00 0.00 | -1.36 -1.36", "O4 | -0.10 0.14 1.54 | 0.00 0.01 0.01 | 0.00 0.00 | -1.38 -1.38", "O5 | 2.00 1.57 0.73 | 0.00 0.01 0.00 | 0.00 0.00 | -1.38 -1.38", "O6 | -2.11 -1.49 -0.39 | -0.01 0.00 0.02 | 0.00 0.00 | -1.36 -1.37", "O7 | -0.14 3.15 1.49 | 0.01 -0.01 -0.01 | 0.00 0.00 | -1.38 -1.38", "O8 | 2.09 -1.52 0.83 | 0.00 0.02 0.02 | 0.00 0.00 | -1.37 -1.37", "O9 | -0.09 -3.23 1.52 | 0.00 0.01 0.02 | 0.00 0.00 | -1.36 -1.36", "O10 | 0.43 -3.38 -1.35 | 0.09 0.06 0.11 | 0.79 0.00 | -0.82 -1.36", "Ga1 | 0.03 -4.71 0.18 | 0.02 0.09 -0.14 | 0.01 0.00 | 2.05 2.05", "Ga2 | -0.15 -3.08 -3.15 | 0.07 -0.02 0.22 | 0.01 0.00 | 1.98 1.97", "O11 | -1.85 -4.52 -0.33 | -0.04 -0.03 0.03 | 0.04 0.00 | -1.32 -1.34", "O12 | 1.94 -4.58 0.72 | 0.02 -0.02 0.03 | 0.01 0.00 | -1.35 -1.35", "O13 | 2.77 -4.51 -2.32 | 0.09 -0.04 -0.04 | 0.06 0.00 | -1.31 -1.34", "O14 | 1.28 -3.02 -4.25 | -0.01 -0.01 0.04 | 0.00 0.00 | -1.34 -1.35", "O15 | -0.12 -6.14 1.51 | 0.00 0.03 -0.05 | 0.00 0.00 | -1.35 -1.35", "Ga3 | 1.80 -6.09 2.17 | -0.02 0.02 -0.03 | 0.00 0.00 | 2.05 2.05"]}, "curves_in_HSE06": {"columns": "x | Q in u½Å | the cell's energy in eV above its own minimum, of Ca_Ga–Hf_Ga(+1) | of Ca_Ga–Hf_Ga(0). Brackets mark a point that the curve leaves out, as one charge's electrons are changing their state there or before it, and a dash one that wasn't obtained.", "points": ["-1.86 | -5.32 | 2.599 | 6.926", "-1.36 | -3.89 | 1.396 | 4.960", "-0.89 | -2.53 | 0.598 | 3.324", "-0.43 | -1.24 | 0.145 | 2.016", "0.00 | 0.00 | 0.000 | 1.026", "0.25 | 0.72 | 0.047 | 0.593", "0.50 | 1.43 | 0.180 | 0.271", "0.75 | 2.15 | 0.373 | 0.070", "1.00 | 2.86 | (0.547) | 0.000", "1.36 | 3.88 | (0.764) | 0.152", "1.71 | 4.88 | – | 0.614", "2.05 | 5.87 | – | 1.413", "2.41 | 6.88 | – | 2.613"]}, "host_crystal": {"primitive_cell_Å": ["0.0000 3.0398 0.0000", "-1.3888 0.0000 5.6410", "6.1283 -1.5199 0.0022"], "supercell_matrix": [[-2, -2, -1], [-4, 1, 0], [1, -1, -2]], "nearest_image_Å": 12.6, "means_over_directions_in_r²SCAN": {"optical_permittivity": 3.78, "static_permittivity": 11.0, "mean_longitudinal_optical_phonon_meV": 80}, "masses_of_one_band_and_valley_in_HSE06": {"electron": {"density_of_states": 0.27, "harmonic_mean": 0.27}, "hole": {"density_of_states": 3.7, "harmonic_mean": 3.6}}}, "notes_on_the_results": {"notes_with_values_in_HSE06_unless_they_name_another_method": ["In DD-r²SCAN the carrier changes its orbital on the defect between the minima. The curves keep to one orbital, so barriers beyond that change are less sure.", "In r²SCAN the level lies outside the gap, so one of the two charges would give up its carrier to a band."]}, "run_times": ["HSE06 relaxation and search for lower electronic states in our DFT code, 3 runs (170 atoms): 21 to 37 s each on one H100.", "HSE06 in our DFT code: both charges' relaxations, the points of both curves, and the searches for lower electronic states (170 atoms): 228 s on one H100.", "HSE06 relaxation of the perfect supercell, and band edges in the primitive cell, in our DFT code (170 atoms): 19 s on one H200.", "HSE06 electron–phonon couplings with the band edges in our DFT code (170 atoms): 188 s on one H100.", "DD-r²SCAN in our DFT code: both charges' relaxations, the points of both curves, and the searches for lower electronic states (170 atoms): 318 s on one H100.", "DD-r²SCAN relaxation of the perfect supercell, and band edges in the primitive cell, in our DFT code (170 atoms): 17 s on one H200.", "HISS in our DFT code: both charges' relaxations, the points of both curves, and the searches for lower electronic states (170 atoms): 309 s on one H100.", "HISS relaxation of the perfect supercell, and band edges in the primitive cell, in our DFT code (170 atoms): 51 s on one H200.", "r²SCAN in our DFT code: both charges' relaxations, the points of both curves, and the searches for lower electronic states (170 atoms): 875 s on 32 vCPUs (Intel Xeon 6975P-C).", "r²SCAN relaxation of the perfect supercell, and band edges in the primitive cell, in our DFT code (170 atoms): 20 s on 32 vCPUs (AMD EPYC)."]}